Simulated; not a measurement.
{"formula": "Tl2TeBr6", "space_group": "P4/mnc", "property": "the gap, split-off energies, and Rashba and valley splittings of an insulator", "method": {"name": "a study of the band edges with spin–orbit coupling, starting from the crystal as relaxed in r²SCAN+rVV10", "program": "dft", "settings": {"functional": "r2SCAN"}, "run_in": "r²SCAN with spin–orbit coupling", "as_run": ["The DFT code calculated the crystal again in r²SCAN with spin–orbit coupling, self-consistently and with no atom moved."], "in_general": "The DFT code finds the band edges self-consistently with spin–orbit coupling, on the ground state's structure. A Rashba or other linear coefficient is half the slope at which the spins' branches part, from where time reversal joins them. In r²SCAN, split-off energies lie typically 5% under the measurements in Carrier and Wei (arXiv:cond-mat/0403409). One giant Rashba splitting matches Sakano's photoemission (arXiv:1205.3005). The gaps are too narrow. The DFT code gives the levels and spins. Our own scripts take their differences and slopes, and take the crystal field out of a split-off energy by Hopfield's model."}, "notes": ["The DFT code calculated the crystal again in r²SCAN with spin–orbit coupling, self-consistently and with no atom moved.", "The crystal has an inversion, which with time reversal keeps every level twofold, so no band's spins are split."], "structure": {"cell": {"a": 7.28, "c": 10.987}, "sites": [["Tl", "4d", 0, 0.5, 0.25], ["Te", "2a", 0, 0, 0], ["Br", "4e", 0, 0, 0.2476], ["Br", "8h", 0.2052, 0.3097, 0]], "relaxed_in": "r²SCAN+rVV10", "starting_structure": "a measured one from the Crystallography Open Database"}, "values": {"band_gap_with_spin–orbit_coupling_in_r²SCAN_in_eV": 2.05, "split-off_energy_of_the_valence_edge_in_r²SCAN_in_eV": null, "spin_splitting_at_the_valence_edge_in_r²SCAN_in_meV": 0, "linear_coefficient_of_the_valence_edge's_spin_splitting_in_r²SCAN_in_eV_Å": 0, "share_of_Rashba's_pattern_in_the_valence_edge's_spins_in_r²SCAN_in_%": 0, "share_of_the_valence_edge's_spins_on_one_axis_in_r²SCAN_in_%": null, "overall_share_of_the_valence_edge's_spins_on_one_axis_in_r²SCAN_in_%": null, "split-off_energy_of_the_conduction_edge_in_r²SCAN_in_eV": null, "spin_splitting_at_the_conduction_edge_in_r²SCAN_in_meV": 0, "linear_coefficient_of_the_conduction_edge's_spin_splitting_in_r²SCAN_in_eV_Å": 0, "share_of_Rashba's_pattern_in_the_conduction_edge's_spins_in_r²SCAN_in_%": 0, "share_of_the_conduction_edge's_spins_on_one_axis_in_r²SCAN_in_%": null, "overall_share_of_the_conduction_edge's_spins_on_one_axis_in_r²SCAN_in_%": null, "valley_splitting_of_the_valence_edge_in_r²SCAN_in_meV": 0}, "notes_on_the_results": {"notes": ["Band gap with the coupling: 2.05 eV, indirect, from M to R, against 2.23 eV without it.", "Without the coupling, neither edge is a threefold level that lies clear of the other bands, so no split-off energy is given."]}, "run_times": {"this_calculation": ["r²SCAN single point, 2 runs (18 atoms): 21 s (64 k-points) and 40 s (36 k-points) on 4 vCPUs (Intel Xeon).", "r²SCAN single point with band energies, 2 runs (18 atoms, 36 k-points): 9 s (bands at 20 k-points) and 16 s (bands at 29 k-points) on 16 vCPUs.", "r²SCAN single point with band energies, 3 runs (18 atoms, 36 k-points, bands at 10 k-points): 17 to 19 s each on 4 vCPUs (Intel Xeon), summing to 54 s.", "r²SCAN+SOC single point with band energies (18 atoms, 36 k-points, with a search for the band edges over many further k-points): 14 s on 16 vCPUs (AMD EPYC).", "Together these used 18 vCPU-minutes."]}}